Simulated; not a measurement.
{"material": "amorphous Si₅₅H₃₇N₈ at 1.890 g/cm³", "nominal_atomic_percent": {"H": 37.0, "N": 8.0, "Si": 55.0}, "how_its_cells_were_made": "Learned potentials (NEPs) cooled 6 melts of about 137 atoms (starting temperature 2400 to 2700 K) at 5.5 to 96 K/ps, at the stated density. Of several coolings of each, the amorphous one of lowest energy was annealed by the learned potential PET-MAD. The amorphous ones were 5 from NEP89 and 1 from the NEP fitted to PBEsol. VASP, in r²SCAN+rVV10 without spin, then relaxed each glass's atoms at 0 K. Springs hindered gas molecules from forming while it was hot. The density is an input. So fast a quench leaves far more dangling bonds than a real film has, and the composition may really crystallise or unmix.", "cell": "Number 1 of 6. One cell's values scatter about the glass's.", "atoms_in_the_cell": {"H": 51, "N": 11, "Si": 76}, "structure": {"method": "A learned potential's quench, last relaxed in r²SCAN+rVV10 by our DFT code.", "cubic_cell_side_angstrom": 12.715, "positions_angstrom": {"H": [[4.45, 0.03, 8.03], [11.44, 1.83, 3.0], [9.76, 9.98, 10.44], [12.23, 5.11, 3.58], [9.28, 2.72, 10.55], [7.41, 8.22, 8.14], [6.3, 10.78, 9.98], [11.91, 0.65, 10.56], [9.0, 9.97, 6.67], [11.13, 7.2, 4.49], [10.93, 10.38, 7.91], [4.48, 0.45, 10.2], [2.39, 11.8, 9.15], [9.52, 9.25, 4.48], [11.75, 8.82, 7.28], [10.11, 10.8, 0.24], [5.95, 1.89, 1.26], [9.55, 0.68, 7.35], [4.78, 11.06, 10.61], [6.75, 1.25, 10.41], [2.05, 0.78, 8.26], [10.26, 0.98, 0.77], [0.76, 9.99, 9.0], [12.53, 12.29, 11.64], [8.05, 0.46, 0.11], [5.83, 9.52, 12.54], [12.36, 0.28, 4.57], [3.73, 10.1, 11.98], [7.98, 2.69, 7.2], [1.07, 7.97, 10.09], [12.65, 8.79, 0.05], [0.54, 8.95, 4.76], [10.13, 5.11, 4.59], [2.58, 0.67, 11.39], [5.75, 9.84, 4.0], [8.51, 5.0, 9.22], [11.03, 4.02, 9.61], [11.02, 12.32, 9.26], [0.49, 10.91, 7.18], [6.44, 10.41, 7.89], [11.07, 11.43, 4.96], [10.88, 7.66, 6.54], [9.74, 10.66, 2.61], [10.39, 6.1, 2.75], [0.76, 6.8, 4.45], [8.7, 7.85, 2.47], [12.18, 0.45, 0.93], [11.08, 2.08, 8.23], [8.38, 6.7, 7.02], [10.23, 6.05, 8.62], [12.54, 1.47, 5.83]], "N": [[3.67, 5.06, 1.39], [8.58, 11.73, 4.73], [2.67, 12.11, 6.22], [0.12, 11.85, 7.25], [0.05, 0.29, 10.97], [11.53, 7.82, 7.31], [0.73, 1.62, 6.26], [12.44, 7.34, 2.13], [2.97, 7.91, 5.17], [10.16, 0.01, 6.9], [5.51, 10.37, 10.46]], "Si": [[10.25, 5.03, 0.05], [1.3, 1.42, 11.31], [8.28, 1.86, 2.96], [6.96, 3.39, 4.14], [0.37, 6.74, 9.62], [3.29, 0.47, 1.55], [7.31, 5.77, 6.52], [4.07, 7.02, 4.09], [2.41, 11.4, 4.64], [2.57, 7.48, 6.83], [4.88, 2.87, 5.12], [11.23, 11.83, 7.88], [8.54, 10.07, 5.26], [10.76, 10.46, 1.54], [12.21, 6.59, 3.68], [10.08, 12.52, 5.19], [7.23, 5.56, 9.75], [1.13, 4.92, 10.79], [1.95, 11.34, 0.93], [2.51, 9.3, 2.02], [2.73, 3.46, 4.11], [6.93, 4.5, 11.8], [6.41, 9.11, 5.13], [7.53, 5.35, 3.1], [1.41, 0.25, 7.03], [7.37, 12.6, 3.82], [12.31, 4.5, 6.69], [2.14, 10.36, 9.41], [5.39, 1.31, 11.01], [3.69, 8.96, 8.3], [5.38, 0.59, 4.92], [1.8, 1.88, 2.65], [4.02, 7.25, 11.6], [12.56, 11.93, 1.68], [4.24, 12.04, 3.31], [1.26, 2.96, 9.55], [5.18, 8.69, 10.14], [4.61, 8.31, 2.23], [0.74, 0.01, 3.63], [5.3, 10.06, 6.98], [2.71, 5.48, 2.84], [8.88, 1.55, 0.72], [9.91, 7.36, 12.39], [8.23, 3.68, 6.11], [10.9, 7.3, 9.03], [0.38, 6.7, 7.28], [5.16, 2.75, 7.54], [2.12, 8.02, 0.03], [8.1, 7.83, 1.1], [12.65, 4.69, 0.08], [10.35, 1.91, 4.02], [6.37, 6.79, 4.64], [3.49, 5.59, 8.0], [4.79, 3.58, 11.32], [6.89, 5.83, 0.97], [2.25, 10.1, 11.72], [10.42, 3.87, 5.38], [9.43, 8.52, 10.39], [1.15, 2.76, 0.58], [2.87, 3.36, 7.85], [11.58, 8.35, 1.01], [4.37, 12.16, 6.67], [6.18, 11.57, 2.06], [7.32, 7.87, 9.58], [6.39, 9.42, 1.19], [9.77, 4.77, 2.39], [11.87, 3.27, 8.64], [1.97, 9.13, 4.34], [5.75, 5.03, 8.03], [5.41, 0.65, 0.59], [0.98, 6.39, 1.34], [8.92, 3.3, 11.88], [3.42, 5.38, 10.4], [1.42, 3.2, 6.07], [3.32, 3.72, 0.39], [4.72, 6.42, 0.9]]}}, "density": {"method": "It's an input.", "g_per_cm3": 1.89}, "pressure": {"method": "The static pressure at that density, in r²SCAN+rVV10 by our DFT code.", "known_error": "It was within 1.5 GPa of VASP's in 19 films. It depends on the quench, and isn't a prediction of a deposited film's stress.", "gpa": 1.5}, "thermal_conductivity": {"method": "Calculated by the harmonic theory of Allen and Feldman, in r²SCAN+rVV10 without spin, by our plane-wave PAW DFT code. That relaxed the cell's atoms again at its volume, to 0.003 eV/Å, and found its force constants by perturbation theory, at 500 eV and the k-point (¼, ¼, ¼). They were interpolated to 4×4×4 wavevectors. The long-ranged forces of the Born charges are left out in this cell, where the filled and empty levels at that k-point, which may be a defect's, lie within 0.5 eV, and the levels there are smeared by 0.05 eV. A mode's diffusivity sums its couplings to the others by the heat flux, and we gave that sum's delta function a Gaussian's standard deviation of 1.1 meV, which is four spacings of the lower half of the modes. The modes have Bose–Einstein statistics, and the structure is frozen at every temperature. Anharmonicity, the long free paths of sound waves, any electrons' heat and a film's interfaces are left out.", "known_error": "It failed its check, and can read far too low. For 17 films of silicon nitride, silicon and carbon at room temperature, it gave a median 0.7 of the measured value, and 0.4 to 1.0 for eight in ten. It told them apart no better than one constant does. Hydrogenated silicon came out at a third of the measured value, and a bulk diamond-like carbon at under a tenth. Three carbon films read 0.8 to 1.5 at room temperature, and 0.4 to 0.9 at 100 K.", "at_300_k_w_per_m_k": 0.468, "along_x_y_and_z_at_300_k_w_per_m_k": [0.47, 0.458, 0.477], "by_temperature_w_per_m_k": {"100 K": 0.293, "150 K": 0.372, "200 K": 0.419, "250 K": 0.449, "300 K": 0.468, "400 K": 0.491, "500 K": 0.503, "600 K": 0.511}}, "run_times": ["r²SCAN+rVV10 relaxation, perturbation theory and Allen–Feldman sums in our DFT code (138 atoms): 2,099 s on 16 vCPUs (AMD EPYC)."]}